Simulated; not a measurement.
{"formula": "NbNiTeSe", "space_group": "Pmna", "property": "Bader charges", "method": {"name": "r²SCAN+rVV10, with Bader's analysis of the density", "program": "our DFT code", "known_error": "In our tests on over 100 crystals, our DFT code's and VASP's mean charges of an element differed by 0.01 e in the median, and by about 0.3 e at most, in perchlorates, where our DFT code's match a calculation with all the electrons."}, "notes": ["A Bader charge is not an oxidation state: in a salt it's usually smaller, and in an alloy it also counts how the atoms share the space.", "Our own script averages the atoms' charges, and gives any maximum of the density on a bond between two like atoms of a non-metal or metalloid to those atoms.", "Electrons between the atoms, as in an electride, count as an atom's unless the density has a maximum there.", "The values leave out spin–orbit coupling."], "values": {"mean_charges_e": {"Ni": -0.13, "Nb": 1.24, "Te": -0.41, "Se": -0.71}, "mean_basin_volumes_Å3": {"Ni": 12.1, "Nb": 14.2, "Te": 30.7, "Se": 27.1}}, "structure": {"cell": {"a": 7.826, "b": 6.899, "c": 6.231}, "sites": [["Ni", "4h", 0, 0.1234, 0.1449], ["Nb", "4e", 0.2973, 0, 0], ["Te", "4h", 0, 0.2406, 0.7522], ["Se", "4g", 0.25, 0.3009, 0.25]], "relaxed_in": "r²SCAN+rVV10", "starting_structure": "a calculated one, made by putting other elements into a structure from the Materials Project or the Crystallography Open Database and relaxing it with the learned potential PET-OMat"}, "ground_state": {"method": "r²SCAN+rVV10", "program": "our DFT code", "energy_above_hull_meV_per_atom": 38, "magnetic_order": "none"}, "run_times": {"this_property": ["Our DFT code, r²SCAN+rVV10 single point with Bader charges (16 atoms, 256 k-points): 17 s on 16 vCPUs (AMD EPYC)."]}}